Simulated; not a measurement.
{"formula": "SbOF3", "space_group": "Cmcm", "property": "band gap", "method": {"name": "HSE06, without phonons or spin–orbit coupling, but for the values that name the coupling", "program": "dft", "known_error": "In our tests on 31 oxides and halides of Zn, Cd, Ga, In, Ge, Sn or Sb, HSE06's gap was nearly always narrower than the measured one, by 0.55 eV on average."}, "notes": ["The change that spin–orbit coupling makes to the gap is from HSE06 made self-consistent with it.", "Coordinates of k are in the reciprocal axes of the conventional cell."], "caution": "The crystal's structure or ground state is in some doubt; see the notes after the results.", "structure": {"cell": {"a": 8.289, "b": 5.493, "c": 5.591}, "sites": [["Sb", "4c", 0, 0.2248, 0.25], ["O", "4a", 0, 0, 0], ["F", "4b", 0, 0.5, 0], ["F", "8g", 0.2208, 0.2857, 0.25]], "relaxed_in": "r²SCAN+rVV10", "starting_structure": "a calculated one from the Alexandria database"}, "values": {"band_gap_eV": 3.63, "gap_type": "indirect, but nearly direct", "valence_top_at": "zone-boundary point k = (1, 0, 0)", "conduction_bottom_at": "Γ", "least_direct_gap_eV": 3.66, "least_direct_gap_at": "Γ", "band_gap_with_spin_orbit_eV": 3.64, "least_direct_gap_with_spin_orbit_eV": 3.67}, "ground_state": {"method": "r²SCAN+rVV10", "program": "dft", "energy_above_hull_meV_per_atom": 23, "band_gap_eV": 2.46, "band_gap_with_spin_orbit_eV": 2.47, "magnetic_order": "none"}, "notes_on_the_results": {"notes": ["The remaining notes are on the crystal's structure and ground state.", "Another structure of this formula, one built by analogy with a form of IOF₃, in space group P2_12_12_1, whose strongest bonds, judged by their lengths, form a three-dimensional network, lies 17 meV per atom below the crystal."]}, "run_times": {"this_property": ["HSE06 single point with band energies (10 atoms, 84 k-points, bands at 2 k-points): 32 s on 16 vCPUs (Intel Xeon).", "HSE06 single point (10 atoms, 36 k-points): 8 s on 16 vCPUs (Intel Xeon).", "HSE06+SOC single point (10 atoms, 36 k-points): 22 s on 16 vCPUs (Intel Xeon).", "Together these used 17 vCPU-minutes."]}}